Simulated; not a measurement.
{"formula": "K2LaPuO4", "space_group": "P2/m", "property": "relaxed structure and formation energy", "method": {"name": "r²SCAN+U (U = 1 eV on Pu)", "program": "dft", "known_error": "On 18 oxides and halides of Np and Pu in our tests, each left out of the fit of its elements' energies, it missed measured formation enthalpies by 0.04 eV per atom on average, but, partly against estimated enthalpies, it put some halides 0.05 to 0.27 too low."}, "notes": ["A learned potential took the relaxation's first steps, and DFT finished it. No distortion of lower symmetry was looked for, except any that an order of spins or orbitals brings, so the crystal may be unstable against one.", "The values with spin–orbit coupling rest on a further run, with no atom moved and the spins started along c. All the others leave it out.", "The hull is built from a list of measured and predicted phases of these elements, in the same method. Most of those were relaxed by a learned potential and then loosely by DFT, which in a few left the potential's cell as it was.", "The energies of the metals with a U, and of O₂, F₂ and Cl₂, each have a shift that is fitted to measured formation enthalpies.", "The density takes Pu's mass number as 244.", "A label such as K1 counts that element's sites, in the structure's order.", "The formation energy is relative to bcc K, double hcp La, Pu's fitted energy and O₂'s fitted energy.", "Our list of phases has no other structure of this formula, so none was compared.", "The moments on plutonium are the spins alone, without the orbital moment, which opposes the spin and is usually as large or larger. The real moments on plutonium, and their order, may be quite different, or they may vanish. With five 5f electrons plutonium's real moment is about 1 μB at most, and with six it is zero, so a larger spin here doesn't mean a larger real moment.", "Plutonium has no stable isotope, so this crystal is radioactive.", "Its gap is called direct or indirect in the zone of the magnetic cell, which is twice as large as the crystal's primitive cell and folds its bands.", "The formation energy isn't corrected for spin–orbit coupling.", "In our tests on NpO₂ and PuO₂, the gap in r²SCAN+U was 0.9 to 1.4 eV too narrow (against the measured gaps in McCleskey et al., J. Appl. Phys. 113, 013515, 2013).", "With spin–orbit coupling a gap in r²SCAN+U is usually too narrow, so it needn't be nearer the real one than the gap without.", "r²SCAN+U can choose the wrong magnetic order, or give one to a crystal that really has none."], "caution": "Some of these results are doubtful; see the notes after them.", "structure": {"cell": {"a": 6.359, "b": 3.654, "c": 6.569, "beta": 109.08}, "sites": [["K", "1a", 0, 0, 0], ["K", "1e", 0.5, 0.5, 0], ["La", "1f", 0, 0.5, 0.5], ["Pu", "1g", 0.5, 0, 0.5], ["O", "2m", 0.2363, 0, 0.6935], ["O", "2n", 0.2753, 0.5, 0.3091]], "relaxed_in": "r²SCAN+U (U = 1 eV on Pu)", "before_relaxation": {"source": "a calculated one from the Alexandria database", "space_group": "P2/m", "cell": {"a": 6.34, "b": 3.654, "c": 6.633, "beta": 108.7}, "sites": [["K", "1a", 0, 0, 0], ["K", "1e", 0.5, 0.5, 0], ["La", "1f", 0, 0.5, 0.5], ["Pu", "1g", 0.5, 0, 0.5], ["O", "2m", 0.2383, 0, 0.691], ["O", "2n", 0.2809, 0.5, 0.3126]]}}, "values": {"formation_energy_eV_per_atom": -2.864, "energy_above_hull_meV_per_atom": 2, "band_gap_eV": 1.76, "gap_is_direct": true, "least_direct_gap_eV": 1.76, "density_g_per_cm3": 6.05, "volume_Å3_per_atom": 18.03, "magnetic_order": "antiferromagnetic", "kind_of_order_is_decided_in_this_method": true, "net_moment_μB_per_formula_unit": 0.0, "band_gap_with_spin_orbit_eV": 1.5, "dimensions_of_bonding": 3, "is_polar": false, "nearest_neighbours_Å": {"Pu–O": 2.4, "La–O": 2.44, "K–O": 2.83}, "neighbours": {"K1": "6 O (4 at 2.86 and 2 at 2.88 Å) [KO₆ octahedron, angles 79 to 101°]", "K2": "6 O (4 at 2.83 and 2 at 2.84 Å) [KO₆ octahedron, angles 79 to 101°]", "La": "6 O (4 at 2.44 and 2 at 2.46 Å) [LaO₆ octahedron, angles 81 to 99°]", "Pu": "6 O (4 at 2.40 and 2 at 2.41 Å) [PuO₆ octahedron, angles 81 to 99°]", "O1": "1 Pu at 2.41 Å, 2 La at 2.44 Å and 3 K (2 at 2.83 and 1 at 2.88 Å)", "O2": "2 Pu at 2.40 Å, 1 La at 2.46 Å and 3 K (1 at 2.84 and 2 at 2.86 Å)"}, "shortest_distances_of_other_pairs_Å": {"K–K": 3.65, "La–La": 3.65, "Pu–Pu": 3.65, "La–Pu": 3.67, "K–La": 3.75, "K–Pu": 3.75}, "lowest_mixture_of_other_formulas": [{"formula": "KLaO2", "space_group": "R-3m", "share_of_atoms": 0.5, "formation_energy_eV_per_atom": -2.939, "structure_is_from": "the Materials Project"}, {"formula": "KPuO2", "space_group": "R-3m", "share_of_atoms": 0.5, "formation_energy_eV_per_atom": -2.793, "structure_is_from": "Alexandria"}], "energy_above_that_mixture_meV_per_atom": 2}, "notes_on_the_results": {"notes": ["Through its 6 O, La shares edges with 2 La and 4 Pu. Through its 6 O, Pu shares edges with 4 La and 2 Pu. That count leaves out K.", "Occupations of the f shells' natural orbitals, out of 1 for each spin, with U = 1 eV on Pu: Pu, majority 0.99 × 4, 0.98, 0.10, 0.06 and minority 0.06, 0.04 × 2, 0.02 × 3, 0.00. These 5f orbitals are found without spin–orbit coupling, which would mix them, so the real states are combinations of them.", "The electrons with a U may settle in several states, and this is the lowest that a search found in this cell."]}, "run_times": {"relaxation_and_ground_state": ["The learned potential PET-OMat, first guess at the structure, which DFT may not use (8 atoms): 9 s on 4 vCPUs (AMD EPYC).", "r²SCAN+U single point, 19 runs (spin-polarised): from 19 s (8 atoms, 60 k-points) to 2.8 min (8 atoms, 240 k-points) on 4 vCPUs (Intel Xeon), summing to 15 min.", "r²SCAN+U single point, 3 runs (spin-polarised): from 13 s (32 atoms, 20 k-points, light settings) to 31 s (16 atoms, 120 k-points) on 16 vCPUs, summing to 70 s.", "r²SCAN+U search for the lowest filling of the orbitals, 2 runs (spin-polarised, light settings): 31 s (8 atoms, 16 k-points) and 31 s (16 atoms, 8 k-points) on 4 vCPUs (Intel Xeon).", "r²SCAN+U relaxation (8 atoms, 60 k-points, spin-polarised, 7 steps): 31 s on 16 vCPUs (AMD EPYC).", "r²SCAN+U single point with band energies, 2 runs (16 atoms, 120 k-points, spin-polarised): 24 s (bands at 11 k-points) and 41 s (bands at 81 k-points) on 16 vCPUs (Intel Xeon).", "r²SCAN+U single point with band energies (16 atoms, 24 k-points, bands at 11 k-points, spin-polarised): 64 s on 4 vCPUs (Intel Xeon).", "r²SCAN+U+SOC single point with band energies, 2 runs (16 atoms, 24 k-points): 2.5 min (bands at 11 k-points) and 14 min (with a search for the band edges over many further k-points) on 16 vCPUs (Intel Xeon).", "Together these used 6.2 vCPU-hours."]}}